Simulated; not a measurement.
{"formula": "TiSbSe3", "space_group": "Pnma", "property": "orbital make-up of the electronic states", "method": {"name": "r²SCAN+rVV10, with Löwdin's projections of the states", "program": "our DFT code", "known_error": "In our tests on 61 crystals, our DFT code and VASP agreed within 0.05 eV on a centre and 1 point on a share nine times in ten, but another choice of orbitals often changes a share by 10 to 60% of itself, and typically moves a centre by 0.1 eV, or by 0.3 for an early metal's d and 0.7 for a metal's p."}, "notes": ["Our DFT code projects the states on free atoms' orbitals, made orthogonal by Löwdin's method, and our own script averages over energy, so counts and shares are approximate.", "A shell's centre is the mean energy of the middle 80% of its filled states, over all its element's atoms, and its marks are the means around their 10% and 90% points. Its count includes its share of the bonds, so a formally empty shell has one too.", "Energies are from the Fermi level, and states are counted down to −17 eV. A shell may have gaps between its marks, so its centre is a mean and needn't be a level. Weight in a distant band can pull a mark far out, and the centre too.", "Densities of states are of both spins, and are converged to about 5%, except beside narrow peaks and in dips. Those at the Fermi level are averaged over about 0.1 eV, so beside a steep edge they take in its tail.", "The rest of the states lies in shells that aren't named, such as most elements' outer s, or in no orbital, as between the atoms. Most metals' empty p shells aren't projected on, so their neighbours' counts and shares take in part of that weight.", "These states are calculated without spin–orbit coupling, which would split Sb 5p and Se 4p.", "The remaining notes are on the crystal's structure and ground state.", "r²SCAN+rVV10 can give a metal moments that are too large, or that the real one lacks, and can choose the wrong order."], "caution": "The crystal's structure or ground state is in some doubt; see the notes after the results.", "values": {"filled_shells": {"Ti 3d": {"electrons_per_atom": 2.7, "centre_eV": -2.44, "lower_mark_eV": -6.6, "upper_mark_eV": -0.3}, "Sb 5s": {"electrons_per_atom": 1.9, "centre_eV": -9.44, "lower_mark_eV": -14.1, "upper_mark_eV": -3.1}, "Sb 5p": {"electrons_per_atom": 2.5, "centre_eV": null, "lower_mark_eV": null, "upper_mark_eV": -2.2}, "Se 4p": {"electrons_per_atom": 4.5, "centre_eV": -3.55, "lower_mark_eV": -5.9, "upper_mark_eV": -1.9}}, "states_at_the_fermi_level_per_eV_per_atom": 0.12, "mean_states_per_eV_per_atom_in_ranges_from_the_fermi_level": {"−1.5 to 0 eV": 0.2, "−0.3 to 0 eV": 0.2, "0 to 0.3 eV": 0.08, "0 to 1.5 eV": 0.65}, "shares_at_the_fermi_level_percent": {"Ti 3d": 77, "Se 4p": 11, "Sb 5p": 7, "the rest": 4}, "states_at_the_fermi_level_per_eV_per_atom_of_its_element": {"Ti 3d": 0.45, "Sb 5s": 0.002, "Sb 5p": 0.041, "Se 4p": 0.022}}, "structure": {"cell": {"a": 9.087, "b": 3.777, "c": 14.263}, "sites": [["Ti", "4c", 0.1309, 0.25, 0.0408], ["Sb", "4c", 0.032, 0.25, 0.6497], ["Se", "4c", 0.0146, 0.25, 0.8812], ["Se", "4c", 0.1748, 0.25, 0.4878], ["Se", "4c", 0.2823, 0.25, 0.2035]], "relaxed_in": "r²SCAN+rVV10", "starting_structure": "a calculated one from the Alexandria database"}, "ground_state": {"method": "r²SCAN+rVV10", "program": "our DFT code", "energy_above_hull_meV_per_atom": 45, "magnetic_order": "ferromagnetic", "kind_of_order_is_decided_in_this_method": false}, "notes_on_the_results": {"notes": ["Part of Sb 5p lies far down, among the s bands, which pull its lower mark down to −11.8 eV, and can pull its centre too, which comes out at −4.87 eV, so neither is given as a value.", "Within 1.5 eV of the Fermi level the density of states, per eV and atom and averaged over about 0.1 eV, is highest (1.16) at +1.00 eV. Within 1.5 eV of the Fermi level it is lowest (0.013) at −0.95 eV.", "The remaining notes are on the crystal's structure and ground state.", "The magnetic order is undecided, since the lowest states are too close to rank with confidence.", "The ground state's bands, in r²SCAN+rVV10, touch or overlap only slightly, and that functional can close a real gap."]}, "run_times": {"this_property": ["Our DFT code, r²SCAN+rVV10 single point with density of states (20 atoms, 120 k-points, 680-point k-mesh for the density of states, spin-polarised): 3.5 min on 16 vCPUs (AMD EPYC)."]}}